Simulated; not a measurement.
{"formula": "SrCa3Te4", "space_group": "Cmmm", "property": "Seebeck coefficient against doping and temperature", "of": {"carriers": "holes"}, "method": {"name": "Boltzmann equation at a constant relaxation time, on HSE06's bands with spin–orbit coupling, as our own script fitted them to its levels and r²SCAN's", "program": "The DFT code and BoltzTraP2 26.3.1", "known_error": "In our only tests with gaps over 1 eV in r²SCAN, on three oxides and TiCoSb, whose gaps reach 2.2 eV, it fell short of all 14 measured coefficients, typically by a third."}, "notes": ["BoltzTraP2 interpolated the bands from 233 k-points that symmetry leaves distinct, and misses further points near the edges by about 1 meV.", "Each mass is that of one parabolic band with as many holes and the same conductivity or Seebeck coefficient.", "The values without an axis are for grains of all orientations side by side.", "While one sign of carrier conducts, the coefficient depends on how the relaxation time changes with energy, and not on its length. The second set of values has scattering in proportion to the density of states, which in doped crystals missed measurements by more, nearly always falling short, and sometimes had the wrong sign.", "The highest power factor is sought among the dopings of 10¹⁷ to 10²¹ per cm³ that give the coefficient the carriers' own sign, and leave the Fermi level within 0.5 eV of the gap.", "Doping only moves the Fermi level in the static crystal's bands, which is crude at 10²¹ per cm³. Phonon drag and polarons are left out, and whether the crystal can be so doped or so heated isn't calculated.", "The remaining notes are on the crystal's structure and ground state.", "The gap in r²SCAN+rVV10 is typically 20 to 30% too narrow, by our tests.", "With spin–orbit coupling a gap in r²SCAN+rVV10 is usually too narrow, so it needn't be nearer the real one than the gap without."], "values": {"net_doping_per_cm3": [1e+18, 1e+19, 1e+20, 1e+21], "seebeck_coefficient_microvolt_per_K": {"300 K": [446, 253, 93, 25], "600 K": [538, 342, 160, 48], "900 K": [594, 397, 208, 69]}, "seebeck_coefficient_with_scattering_by_density_of_states_microvolt_per_K": {"300 K": [391, 203, 59, 6], "600 K": [483, 287, 112, 13], "900 K": [535, 338, 152, 21]}, "seebeck_coefficient_by_axis_microvolt_per_K": {"a": {"300 K": [445, 252, 92, 25], "600 K": [538, 341, 160, 47], "900 K": [594, 396, 207, 66]}, "b": {"300 K": [447, 253, 93, 25], "600 K": [539, 342, 160, 49], "900 K": [594, 397, 208, 69]}, "c": {"300 K": [447, 253, 93, 24], "600 K": [538, 342, 160, 48], "900 K": [594, 397, 208, 72]}}, "conductivity_over_relaxation_time_1e18_per_ohm_m_s": {"300 K": [0.058, 0.58, 5.5, 39], "600 K": [0.054, 0.54, 5.2, 39], "900 K": [0.051, 0.5, 4.9, 37]}, "conductivity_over_relaxation_time_by_axis_1e18_per_ohm_m_s": {"a": {"300 K": [0.059, 0.58, 5.5, 40], "600 K": [0.055, 0.54, 5.2, 39], "900 K": [0.051, 0.51, 4.9, 37]}, "b": {"300 K": [0.058, 0.58, 5.4, 40], "600 K": [0.054, 0.54, 5.2, 39], "900 K": [0.051, 0.5, 4.9, 37]}, "c": {"300 K": [0.058, 0.58, 5.4, 39], "600 K": [0.054, 0.54, 5.2, 38], "900 K": [0.051, 0.5, 4.9, 37]}}, "fermi_level_below_the_valence_band_top_eV": {"300 K": [-0.07, 0.0, 0.11, 0.43], "600 K": [-0.19, -0.07, 0.08, 0.42], "900 K": [-0.34, -0.16, 0.04, 0.4]}, "conductivity_mass_in_electron_masses": {"300 K": [0.48, 0.49, 0.52, 0.71], "600 K": [0.52, 0.52, 0.54, 0.73], "900 K": [0.56, 0.56, 0.58, 0.76]}, "seebeck_mass_in_electron_masses": {"300 K": [0.69, 0.69, 0.71, 0.82], "600 K": [0.71, 0.71, 0.72, 0.81], "900 K": [0.73, 0.73, 0.74, 0.79]}, "highest_power_factor_over_relaxation_time_1e10_W_per_m_K2_s": {"300 K": 5.0, "600 K": 13, "900 K": 24}, "doping_at_that_power_factor_per_cm3": {"300 K": 5e+19, "600 K": 1e+20, "900 K": 3e+20}, "seebeck_coefficient_at_that_power_factor_microvolt_per_K": {"300 K": 133, "600 K": 137, "900 K": 140}, "gap_of_these_bands_eV": 2.01}, "structure": {"cell": {"a": 9.095, "b": 12.858, "c": 4.545}, "sites": [["Sr", "2a", 0, 0, 0], ["Ca", "2b", 0.5, 0, 0], ["Ca", "4f", 0.25, 0.25, 0.5], ["Te", "4h", 0.2586, 0, 0.5], ["Te", "4i", 0, 0.2543, 0]], "relaxed_in": "r²SCAN+rVV10", "starting_structure": "a calculated one from the Alexandria database"}, "ground_state": {"method": "r²SCAN+rVV10", "program": "dft", "energy_above_hull_meV_per_atom": 9, "magnetic_order": "none"}, "notes_on_the_results": {"notes": ["The bands are r²SCAN's, corrected by a fit to HSE06's own levels at 40 k-points. Near the edges the fit misses a point that is left out of it by about 1 meV, on average.", "The bands have a gap of 2.01 eV, against a gap of 1.68 eV in r²SCAN with spin–orbit coupling.", "Within 0.3 eV of their top, the valence bands have maxima at Γ (one valley, shared by 2 bands)."]}, "run_times": {"this_property": ["r²SCAN single point, 2 runs (8 atoms): 9 s (32 k-points) and 18 s (128 k-points) on 4 vCPUs (AMD EPYC).", "r²SCAN single point with band energies, 2 runs (8 atoms, 32 k-points): 10 s (bands at 15 k-points) and 16 s (bands at 63 k-points) on 4 vCPUs (AMD EPYC).", "r²SCAN+SOC single point with band energies, 4 runs (8 atoms, 32 k-points): from 10 s (bands at 12 k-points) to 37 s (bands at 116 k-points) on 16 vCPUs (AMD EPYC), summing to 97 s.", "r²SCAN+SOC single point with band energies, 2 runs (8 atoms, 32 k-points): 20 s (bands at 8 k-points) and 21 s (bands at 4 k-points) on 4 vCPUs (AMD EPYC).", "Gaussian-process model of a hybrid's correction to the bands, 3 runs: 1 to 2 s each on 4 vCPUs (AMD EPYC), summing to 5 s.", "HSE06+SOC single point with band energies, 2 runs (8 atoms, 16 k-points, light settings): 80 s (bands at 14 k-points) and 2.4 min (bands at 18 k-points) on 16 vCPUs (AMD EPYC).", "BoltzTraP2, band interpolation and Boltzmann transport (8 atoms, 6 bands, 233 irreducible k-points): 10 s on 4 vCPUs (AMD EPYC).", "BoltzTraP2, band interpolation and search for valleys (8 atoms, 6 bands, 233 irreducible k-points): 8 s on 4 vCPUs (AMD EPYC).", "Together these used 94 vCPU-minutes."]}}